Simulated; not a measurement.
{"formula": "K3CoO3", "space_group": "P6_3/m", "property": "band gap", "method": {"name": "HSE06, without phonons or spin–orbit coupling", "program": "dft", "known_error": "In our tests on 44 magnetic insulators of 3d metals, HSE06 missed the measured gap, mostly an edge of absorption, by 0.7 eV on average, and was usually too wide."}, "notes": ["Excitations within a partly filled d shell can absorb light far below this gap.", "The remaining notes are on the crystal's structure and ground state.", "r²SCAN+U can choose the wrong magnetic order, or give one to a crystal that really has none."], "structure": {"cell": {"a": 7.679, "c": 5.488}, "sites": [["K", "6h", 0.3642, 0.0953, 0.25], ["Co", "2c", "1/3", "2/3", 0.25], ["O", "6h", 0.1189, 0.696, 0.25]], "relaxed_in": "r²SCAN+U (U = 2.3 eV on Co)", "starting_structure": "a calculated one, made by putting other elements into a structure from the Materials Project or the Crystallography Open Database and relaxing it with the learned potential PET-OMat"}, "values": {"band_gap_eV": 3.59, "gap_type": "direct", "valence_top_at": "Γ", "conduction_bottom_at": "Γ", "least_direct_gap_eV": 3.59, "sizes_of_the_largest_moments_within_atomic_spheres_μB": {"Co": 2.72, "O": 0.32}}, "ground_state": {"method": "r²SCAN+U", "program": "dft", "energy_above_hull_meV_per_atom": 13, "band_gap_eV": 2.38, "magnetic_order": "ferromagnetic"}, "notes_on_the_results": {"notes": ["Both edges belong to the majority spin.", "The remaining notes are on the crystal's structure and ground state.", "The crystal lies 13 meV per atom above another structure of this formula, one built by analogy with a form of K₃MnO₃, in space group C2/m."]}, "run_times": {"this_property": ["HSE06 single point with band energies (14 atoms, 36 k-points, bands at 3 k-points, spin-polarised): 1.7 min on 16 vCPUs (Intel Xeon)."]}}